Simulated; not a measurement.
{"formula": "Ba3SnO", "space_group": "Imma", "property": "Seebeck coefficient against doping and temperature", "of": {"carriers": "electrons"}, "method": {"name": "Boltzmann equation at a constant relaxation time, on r²SCAN's bands with spin–orbit coupling and without rVV10", "program": "The DFT code and BoltzTraP2 26.3.1", "known_error": "In our tests on six undoped semimetals at 300 K, it had the wrong sign in four, and missed the measured coefficients by 9 to 177 μV/K. In later tests with the DFT code on ScAs and WSi₂, whose bands overlap by over 1 eV, it had the right signs, and missed their small coefficients by up to 7 μV/K. In our tests on 18 doped crystals with gaps under 1 eV in r²SCAN, it missed 76 measured coefficients by 24 μV/K in the median, and nine in ten by under 100."}, "notes": ["Each mass is that of one parabolic band with as many electrons and the same conductivity or Seebeck coefficient. Those are of the electrons alone, and count the undoped crystal's own among them.", "The values without an axis are for grains of all orientations side by side.", "While one sign of carrier conducts, the coefficient depends on how the relaxation time changes with energy, and not on its length. The second set of values has scattering in proportion to the density of states, which in doped crystals missed measurements by more, nearly always falling short, and sometimes had the wrong sign.", "Doping only moves the Fermi level in the static crystal's bands, which is crude at 10²¹ per cm³. Phonon drag and polarons are left out, and whether the crystal can be so doped or so heated isn't calculated."], "caution": "Some of these results are doubtful; see the notes after them.", "structure": {"cell": {"a": 7.686, "b": 10.868, "c": 7.695}, "sites": [["Ba", "4e", 0, 0.25, 0.0211], ["Ba", "8g", 0.25, 0.5106, 0.25], ["Sn", "4e", 0, 0.25, 0.5002], ["O", "4a", 0, 0, 0]], "relaxed_in": "r²SCAN+rVV10", "starting_structure": "a guess, made by putting other elements into another crystal's structure, and relaxing or resizing it with learned potentials"}, "values": {"net_doping_per_cm3": [1e+18, 1e+19, 1e+20, 1e+21], "seebeck_coefficient_microvolt_per_K": {"300 K": [-13, -90, -70, -42], "600 K": [24, 0, -105, -81], "900 K": [25, 14, -79, -113]}, "seebeck_coefficient_with_scattering_by_density_of_states_microvolt_per_K": {"300 K": [28, 5, -18, -16], "600 K": [56, 52, 4, -26], "900 K": [48, 48, 31, -32]}, "seebeck_coefficient_by_axis_microvolt_per_K": {"a": {"300 K": [-17, -93, -70, -42], "600 K": [20, -4, -107, -81], "900 K": [21, 10, -84, -113]}, "b": {"300 K": [-13, -91, -72, -42], "600 K": [24, 0, -107, -81], "900 K": [25, 14, -81, -113]}, "c": {"300 K": [-11, -88, -67, -42], "600 K": [27, 4, -101, -80], "900 K": [29, 18, -74, -112]}}, "conductivity_over_relaxation_time_1e18_per_ohm_m_s": {"300 K": [1.8, 2.0, 7.5, 37], "600 K": [4.5, 4.5, 6.8, 37], "900 K": [7.7, 7.7, 8.5, 37]}, "conductivity_over_relaxation_time_by_axis_1e18_per_ohm_m_s": {"a": {"300 K": [1.7, 2.0, 7.5, 38], "600 K": [4.5, 4.5, 6.9, 38], "900 K": [7.7, 7.7, 8.5, 38]}, "b": {"300 K": [1.7, 1.9, 7.2, 36], "600 K": [4.4, 4.3, 6.6, 36], "900 K": [7.5, 7.4, 8.2, 36]}, "c": {"300 K": [1.9, 2.1, 7.7, 37], "600 K": [4.8, 4.7, 7.0, 37], "900 K": [8.0, 7.9, 8.6, 37]}}, "undoped_seebeck_coefficient_microvolt_per_K": {"300 K": -2, "600 K": 26, "900 K": 26}, "undoped_seebeck_coefficient_with_scattering_by_density_of_states_microvolt_per_K": {"300 K": 31, "600 K": 57, "900 K": 48}, "undoped_seebeck_coefficient_by_axis_microvolt_per_K": {"a": {"300 K": -6, "600 K": 23, "900 K": 22}, "b": {"300 K": -2, "600 K": 26, "900 K": 26}, "c": {"300 K": 1, "600 K": 30, "900 K": 30}}, "undoped_conductivity_over_relaxation_time_1e18_per_ohm_m_s": {"300 K": 1.8, "600 K": 4.6, "900 K": 7.8}, "undoped_conductivity_over_relaxation_time_by_axis_1e18_per_ohm_m_s": {"a": {"300 K": 1.7, "600 K": 4.5, "900 K": 7.7}, "b": {"300 K": 1.7, "600 K": 4.4, "900 K": 7.5}, "c": {"300 K": 1.9, "600 K": 4.8, "900 K": 8.0}}, "undoped_carriers_of_each_sign_per_cm3": {"300 K": 6.7e+18, "600 K": 2.4e+19, "900 K": 5.6e+19}, "fermi_level_above_the_conduction_band_bottom_eV": {"300 K": [0.01, 0.03, 0.11, 0.36], "600 K": [-0.01, 0.0, 0.09, 0.35], "900 K": [-0.02, -0.01, 0.05, 0.33]}, "conductivity_mass_in_electron_masses": {"300 K": [0.22, 0.24, 0.38, 0.76], "600 K": [0.38, 0.39, 0.47, 0.76], "900 K": [0.52, 0.52, 0.56, 0.76]}, "seebeck_mass_in_electron_masses": {"300 K": [0.5, 0.53, 0.53, 1.4], "600 K": [0.61, 0.61, 0.65, 1.4], "900 K": [0.77, 0.78, 0.83, 1.4]}, "highest_power_factor_over_relaxation_time_1e10_W_per_m_K2_s": {"300 K": 6.5, "600 K": 24, "900 K": 47}, "doping_at_that_power_factor_per_cm3": {"300 K": 1e+21, "600 K": 1e+21, "900 K": 1e+21}, "seebeck_coefficient_at_that_power_factor_microvolt_per_K": {"300 K": -42, "600 K": -81, "900 K": -113}, "with_a_coefficient_of_at_least_100_microvolt_per_K": {"highest_power_factor_over_relaxation_time_1e10_W_per_m_K2_s": {"300 K": 5.1, "600 K": 12}, "doping_at_that_power_factor_per_cm3": {"300 K": 4e+19, "600 K": 3e+20}, "seebeck_coefficient_at_that_power_factor_microvolt_per_K": {"300 K": -111, "600 K": -100}}, "gap_of_these_bands_eV": 0.0}, "ground_state": {"method": "r²SCAN+rVV10", "program": "dft", "energy_above_hull_meV_per_atom": 0, "magnetic_order": "none"}, "notes_on_the_results": {"notes": ["The undoped crystal's own electrons and holes change the coefficient by 10 μV/K or more up to 10¹⁹ per cm³ at 300 K, up to 10²⁰ at 600 K and up to 10²⁰ at 900 K, and the second set's often at heavier doping and lower temperature too. Those values, of which some even have their sign reversed, hang on the gap, and on giving electrons and holes the same relaxation time. r²SCAN can close a real gap.", "The bands have next to no gap or overlap, against an overlap of 0.24 eV without spin–orbit coupling. A narrow gap or an overlap can change much with the method, and these results with it.", "Within 0.3 eV of their bottom, the conduction bands have minima at a point near k = (0, 0.2, 0) (2 valleys) and at a point near k = (0.1, 0, 0.1) (4 valleys). Here k is in the reciprocal axes of the conventional cell. Valleys with a barrier of under 15 meV between them count as one. Where two bands cross, the interpolation can make the crossing look like a valley.", "The sums count the calculated bands' states within 1.2 eV of the band edges, with BoltzTraP2's limit on the Fermi function's argument (fd._FD_XMAX) set to 60. For the second set, our script finds the mean squared velocity at each energy in bins of 0.005 meV, on up to eight randomly shifted k-meshes.", "BoltzTraP2 interpolated the bands from 304 k-points that symmetry leaves distinct, and misses further points near the edges by about 2 meV. As a check, the sums were repeated with those further points in the interpolation, and on a coarser mesh of the interpolated bands, each time with other random shifts. That changes the given tables of Seebeck coefficients and conductivities by 2% or less, with a coefficient's size taken as at least 86 μV/K and at most 500.", "If the real crystal has a gap, even HSE06 may leave it too narrow or closed, since the structure was relaxed without one, which can move the bonds that set it.", "The undoped values hang on the gap, and the coefficient above all on the assumption that electrons and holes have the same relaxation time. At 300 K the two sets disagree even in its sign, so the bands alone don't settle it.", "The highest power factor is sought among the dopings of 10¹⁷ to 10²¹ per cm³ that give the coefficient the carriers' own sign, and leave the Fermi level within 0.5 eV of the gap. At 300, 600 and 900 K it is still rising at one of those limits. At 300 and 600 K its coefficient is under 100 μV/K in size, so the carriers' own conduction of heat would leave a poor thermoelectric.", "The remaining notes are on the crystal's structure and ground state.", "The crystal's relaxation began in space group Pnma with 20 atoms in the primitive cell, and ended within 0.03 Å of the higher symmetry of space group Imma.", "The ground state's bands, in r²SCAN+rVV10, touch or overlap only slightly, and that functional can close a real gap."]}, "run_times": {"this_property": ["r²SCAN single point, 2 runs (10 atoms): 15 s (3×3×3 k-mesh) and 52 s (300 k-points) on 4 vCPUs (Intel Xeon).", "r²SCAN single point with band energies, 2 runs (10 atoms, 5×5×5 k-mesh): 11 s (bands at 153 k-points) and 16 s (bands at 370 k-points) on 16 vCPUs (AMD EPYC).", "r²SCAN single point with band energies (10 atoms, 5×5×5 k-mesh, bands at 20 k-points): 34 s on 4 vCPUs (Intel Xeon).", "r²SCAN+SOC single point with band energies, 4 runs (10 atoms, 192 k-points): from 26 s (bands at 103 k-points) to 52 s (bands at 27 k-points) on 16 vCPUs, summing to 2.2 min.", "BoltzTraP2, band interpolation and Boltzmann transport, 3 runs (10 atoms, 14 bands): from 25 s to 51 s (both of those: 304 irreducible k-points) on 4 vCPUs (Intel Xeon), summing to 1.7 min.", "BoltzTraP2, band interpolation and search for valleys (10 atoms, 14 bands, 304 irreducible k-points): 12 s on 4 vCPUs (AMD EPYC).", "Together these used 57 vCPU-minutes."]}}